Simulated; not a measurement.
{"formula": "BaSnNb2O8", "space_group": "C2/m", "property": "phonon spectrum", "method": {"name": "harmonic phonons by finite displacements in r²SCAN", "program": "Our DFT code for the forces and phonopy 4.13 for the interpolation, with our own scripts for the force constants and sums", "known_error": "In our tests of r²SCAN, 11 of 136 crystals with a measured structure had an imaginary mode, and in 7 crystals whose lowest mode was at 20i to 73i cm⁻¹, VASP's lay within 9 cm⁻¹ of it."}, "notes": ["The force constants are from frozen waves at 6 distinct wavevectors, on a superlattice that is at least 10 Å across.", "The LO–TO splitting is from Born charges and ε∞ found by perturbation theory in our DFT code with r²SCAN.", "The optical frequencies at Γ are without the shift of the longitudinal modes.", "The zone's boundary is listed only where a wave doubles the cell.", "The dispersion's lines are in the reciprocal axes of the conventional cell, and run from Γ up to the wave that doubles the primitive cell. A point with * is interpolated, which is least sure for the lowest branches, and can make a real mode imaginary. At ζ = 0 the longitudinal modes have their shift for that direction.", "A negative frequency is an imaginary one.", "Wavevectors q are in the reciprocal axes of the conventional cell.", "The values leave out spin–orbit coupling.", "The remaining notes are on the crystal's structure and ground state.", "In a wide-gap oxide of Ti, V, Nb, Ta, Mo or W, the gap in r²SCAN is typically 0 to 15% below the measured edge of absorption, by our tests."], "caution": "Some of these results are doubtful; see the notes after them.", "structure": {"cell": {"a": 8.953, "b": 5.999, "c": 7.74, "beta": 92.52}, "sites": [["Ba", "2a", 0, 0, 0], ["Sn", "2c", 0, 0, 0.5], ["Nb", "4i", 0.3717, 0, 0.7093], ["O", "4i", 0.2243, 0, 0.5373], ["O", "4i", 0.2998, 0, 0.9209], ["O", "8j", -0.0141, 0.2365, 0.6925]], "relaxed_in": "r²SCAN", "starting_structure": "a calculated one from the Open Quantum Materials Database"}, "values": {"has_imaginary_modes": true, "most_imaginary_frequency_cm-1": -43, "most_imaginary_at": "q = (1, 0, 1/2)", "highest_frequency_cm-1": 943, "optical_frequencies_at_gamma_cm-1": [38, 69, 94, 115, 120, 131, 141, 151, 164, 194, 197, 227, 237, 279, 282, 285, 286, 314, 347, 368, 387, 391, 426, 427, 441, 648, 682, 703, 738, 789, 864, 905, 905], "highest_longitudinal_frequency_at_gamma_cm-1": 943, "frequencies_at_zone_boundary_cm-1": {"q = (1, 0, 1/2)": [-43, 51, 62, 84, 89, 107, 115, 122, 140, 149, 150, 154, 189, 199, 214, 223, 255, 270, 271, 308, 309, 316, 376, 389, 412, 428, 438, 462, 654, 692, 773, 796, 806, 858, 896, 921], "q = (0, 0, 1/2)": [-33, 39, 55, 56, 69, 90, 92, 133, 137, 153, 156, 164, 199, 202, 208, 238, 252, 292, 295, 307, 311, 342, 366, 389, 395, 421, 431, 472, 647, 683, 700, 742, 873, 873, 905, 910], "q = (1/2, 1/2, 0)": [-21, 43, 62, 78, 89, 98, 115, 119, 148, 157, 175, 187, 197, 204, 229, 242, 244, 268, 273, 291, 293, 341, 358, 403, 411, 420, 442, 444, 682, 720, 737, 780, 811, 857, 905, 918], "q = (1, 0, 0)": [22, 27, 75, 84, 86, 97, 98, 125, 126, 146, 149, 173, 191, 205, 211, 244, 253, 261, 263, 301, 312, 318, 384, 385, 387, 436, 454, 456, 656, 691, 779, 780, 813, 857, 896, 929], "q = (1/2, 1/2, 1/2)": [41, 56, 58, 79, 84, 103, 113, 122, 144, 152, 173, 191, 201, 208, 228, 245, 246, 261, 264, 294, 298, 328, 362, 398, 406, 425, 436, 455, 680, 720, 745, 773, 815, 857, 907, 912]}, "dispersion_cm-1": {"(ζ, 0, 0)": {"ζ = 0": [0, 0, 0, 38, 77, 94, 115, 122, 131, 141, 151, 166, 197, 208, 227, 237, 279, 282, 285, 303, 314, 347, 368, 391, 411, 426, 427, 442, 648, 682, 703, 782, 826, 864, 905, 941], "ζ = 1/12*": [-2, 5, 9, 38, 77, 94, 115, 122, 131, 141, 151, 167, 197, 207, 227, 237, 278, 282, 284, 302, 315, 346, 368, 391, 412, 426, 427, 443, 648, 682, 704, 782, 826, 864, 905, 941], "ζ = 1/2*": [20, 20, 55, 55, 80, 96, 108, 117, 128, 144, 149, 180, 189, 212, 216, 245, 253, 270, 272, 300, 322, 332, 370, 389, 409, 432, 434, 450, 651, 688, 734, 787, 821, 862, 901, 935], "ζ = 1": [22, 27, 75, 84, 86, 97, 98, 125, 126, 146, 149, 173, 191, 205, 211, 244, 253, 261, 263, 301, 312, 318, 384, 385, 387, 436, 454, 456, 656, 691, 779, 780, 813, 857, 896, 929]}, "(0, ζ, 0)": {"ζ = 0": [0, 0, 0, 55, 69, 94, 115, 120, 131, 142, 151, 164, 193, 201, 227, 252, 279, 285, 286, 314, 322, 347, 368, 387, 391, 426, 428, 441, 648, 703, 738, 789, 836, 864, 905, 905], "ζ = 1/2*": [-11, 47, 68, 84, 87, 94, 114, 115, 145, 155, 175, 179, 197, 219, 220, 237, 257, 263, 280, 281, 315, 318, 365, 389, 421, 426, 436, 444, 698, 715, 729, 798, 800, 866, 895, 914], "ζ = 2/3*": [-32, 41, 75, 84, 90, 102, 114, 118, 150, 152, 163, 172, 186, 212, 226, 235, 255, 271, 273, 295, 302, 309, 367, 389, 412, 430, 445, 450, 693, 696, 754, 788, 806, 862, 893, 920], "ζ = 1": [22, 27, 75, 84, 86, 97, 98, 125, 126, 146, 149, 173, 191, 205, 211, 244, 253, 261, 263, 301, 312, 318, 384, 385, 387, 436, 454, 456, 656, 691, 779, 780, 813, 857, 896, 929]}, "(0, 0, ζ)": {"ζ = 0": [0, 0, 0, 38, 69, 94, 115, 131, 140, 141, 151, 168, 194, 197, 227, 237, 279, 282, 285, 292, 314, 347, 368, 391, 394, 426, 427, 470, 648, 682, 703, 740, 864, 882, 905, 910], "ζ = 1/4*": [-6, 24, 37, 46, 64, 94, 104, 132, 139, 149, 152, 167, 197, 197, 218, 238, 263, 289, 290, 301, 313, 345, 367, 390, 394, 423, 429, 471, 648, 682, 701, 741, 867, 879, 905, 910], "ζ = 1/2": [-33, 39, 55, 56, 69, 90, 92, 133, 137, 153, 156, 164, 199, 202, 208, 238, 252, 292, 295, 307, 311, 342, 366, 389, 395, 421, 431, 472, 647, 683, 700, 742, 873, 873, 905, 910]}}, "density_of_states": {"bin_width_cm-1": 50, "percent_of_modes": [5, 10, 10, 10, 9, 10, 6, 6, 9, 2, 0, 0, 0, 4, 4, 3, 3, 4, 5], "percent_imaginary": 0.9}, "mean_frequency_cm-1": null, "zero_point_energy_meV_per_atom": null, "vibrational_entropy_J_per_K_mol_atoms": null, "isochoric_heat_capacity_J_per_K_mol_atoms": null}, "ground_state": {"method": "r²SCAN", "program": "our DFT code", "energy_above_hull_meV_per_atom": 124, "magnetic_order": "none"}, "notes_on_the_results": {"notes": ["There are imaginary modes at 3 of the 6 wavevectors that were calculated. The lowest calculated mode is 43i cm⁻¹ at q = (1, 0, 1/2). It has 69% of its kinetic energy on Ba and 26% on O, and moves the atoms mostly along b. Ba moves furthest. So the crystal would distort at 0 K, unless zero-point motion prevents it. Heat can make such a structure stable, which harmonic phonons can't show.", "The sums over the modes don't count as values, since they need every mode to be real. With every imaginary mode, which is 0.9% of all, taken as a real one of the same size, the sums over the zone give a mean frequency of 353 cm⁻¹, a zero-point energy of 65.6 meV per atom, and at 298 K an entropy of 24.0 and a heat capacity of 19.0 J/(K·mol of atoms). The lowest gap in the spectrum runs from 347 to 358 cm⁻¹."]}, "run_times": {"this_property": ["Our DFT code, r²SCAN single point, 27 runs (12 atoms, 64 k-points): 17 to 41 s each on 4 vCPUs (Intel Xeon), summing to 13 min.", "Our DFT code, r²SCAN single point, 74 runs (24 atoms, 32 k-points): 7 to 28 s each on 16 vCPUs, summing to 16 min.", "Our DFT code, r²SCAN DFPT permittivity and Born charges with their ground state (12 atoms, 48 k-points, further k-points of its own for the field's response): 11 s on 16 vCPUs (AMD EPYC).", "phonopy, phonon spectrum and thermal properties from given force constants (12 atoms): 4 s on 4 vCPUs (AMD EPYC).", "phonopy, phonon density of states from given force constants (12 atoms): 3 s on 4 vCPUs (AMD EPYC).", "phonopy, phonon dispersion from given force constants (12 atoms): 2 s on 4 vCPUs (AMD EPYC).", "Together these used 5.1 vCPU-hours."]}}